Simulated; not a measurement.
{"formula": "Ca2Rh3PtAs4", "space_group": "P-4m2", "property": "magnetic moments under pressure", "method": {"name": "r²SCAN, from cells of slightly less and more volume with the shape and atoms relaxed, at 0 K", "program": "dft", "known_error": "In our tests of r²SCAN on three strongly magnetic metals, the net moment's fall with pressure was within 12% of the measured one in two of them, but three times too small in YFe₂, and in 29 crystals whose d ln m/d ln V was 1 or more, another meta-GGA found no magnetic order in half, and typically differed by a factor of two in the rest."}, "notes": ["The values leave out spin–orbit coupling.", "The remaining notes are on the crystal's structure and ground state.", "The magnetic orders were compared without spin–orbit coupling, which is strong on Rh, and can change which is lowest."], "caution": "Some of these results are doubtful; see the notes after them.", "structure": {"cell": {"a": 4.288, "c": 9.902}, "sites": [["Ca", "2g", 0, 0.5, 0.2567], ["Rh", "1a", 0, 0, 0], ["Rh", "2g", 0, 0.5, 0.6183], ["Pt", "1b", 0.5, 0.5, 0], ["As", "1c", 0.5, 0.5, 0.5], ["As", "1d", 0, 0, 0.5], ["As", "2g", 0, 0.5, 0.8615]], "relaxed_in": "r²SCAN", "starting_structure": "a calculated one from the Alexandria database"}, "values": {"log_moment_slope_with_log_volume": null, "hydrostatic_bulk_modulus_GPa": 118}, "ground_state": {"method": "r²SCAN", "program": "dft", "energy_above_hull_meV_per_atom": 98, "magnetic_order": "ferromagnetic", "kind_of_order_is_decided_in_this_method": false}, "notes_on_the_results": {"notes": ["With 2% less and more volume (steps of 0.02 in ln V), and the shape and atoms relaxed, in the same magnetic order, the pressure changes by +2.59 and −2.15 GPa, which is a bulk modulus of 118 GPa. Each 1% of volume changes a by 0.54% and c by −0.08%.", "The integral of the spin density's size, which is 0.06 μB per atom, changes by +1.76% when squeezed and by −27.70% when stretched. Those make no single slope, as where the spin state changes. The squeezed side alone gives a d ln m/d ln V of −0.88 and the stretched side −13.85, and neither counts as a result.", "Its elastic constants didn't settle whether the structure is mechanically stable, and these results are for it with its symmetry kept.", "The remaining notes are on the crystal's structure and ground state.", "The magnetic order is undecided, since the lowest states are too close to rank with confidence. DFT often gives a metal weak moments that the real one lacks, so this one's may not be real."]}, "run_times": {"this_property": ["r²SCAN relaxation in a fixed cell, 9 runs (10 atoms, 486 k-points, spin-polarised): from 45 s (4 steps) to 94 s (3 steps) on 16 vCPUs (Intel Xeon), summing to 9.3 min."]}}